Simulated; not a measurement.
{"formula": "MgPtAu2O4", "space_group": "P2/m", "property": "surface energy and band edges", "of": {"face": "(1 0 0)", "terminations": ["O, with MgAu at 0.59 Å beneath it as cut", "O, with PtAu at 0.52 Å beneath it as cut"]}, "method": {"name": "r²SCAN on a slab", "program": "dft"}, "notes": ["The cut breaks 5.0 Mg–O (2.09 Å) and 5.0 Pt–O (2.03 Å) bonds per nm², for the two new faces together.", "The slab's two sides differ, so its energy and stress are their means, and any pair of numbers is in the order of the terminations.", "The slab is bare and stoichiometric. A learned potential (PET-OMat) chose its cut.", "The values leave out spin–orbit coupling."], "caution": "Some of these results are doubtful; see the notes after them.", "structure": {"cell": {"a": 5.358, "b": 3.121, "c": 6.373, "beta": 106.46}, "sites": [["Mg", "1a", 0, 0, 0], ["Pt", "1e", 0.5, 0.5, 0], ["Au", "1f", 0, 0.5, 0.5], ["Au", "1g", 0.5, 0, 0.5], ["O", "2m", 0.3981, 0, 0.1625], ["O", "2n", 0.115, 0.5, 0.8354]], "relaxed_in": "r²SCAN", "starting_structure": "a calculated one, made by putting other elements into a structure from the Materials Project or the Crystallography Open Database and relaxing it with the learned potential PET-OMat", "slab": {"atoms": 32, "thickness_A": 20.6, "surface_cell": {"a": 3.12, "b": 6.37, "gamma": 90.0}}}, "values": {"mean_surface_energy_J_per_m2": null, "ionisation_energy_eV": null, "electron_affinity_eV": null}, "ground_state": {"method": "r²SCAN", "program": "dft", "energy_above_hull_meV_per_atom": 0, "magnetic_order": "none"}, "notes_on_the_results": {"notes": ["As cut, the slab seems to have an electric field inside, from a polar cut or from charge that passes between its sides, and it wasn't relaxed. Another termination of this face needn't have one. Such a field tilts a slab's levels, and makes its energy depend on its thickness. So its figures are unreliable, and none is given as a value.", "The remaining notes are on the crystal's structure and ground state.", "In r²SCAN, a gap as narrow as this crystal's is often half the real one, or less."], "on_the_method": {"known_error": "None applies, since it gives no value."}}, "run_times": {"this_property": ["The learned potential PET-OMat, first guess at the structure, which DFT may not use (8 atoms): 7 s on 4 vCPUs (AMD EPYC).", "The learned potential PET-OMat, screening and relaxations of candidate slabs, 4 runs (at most 128 atoms): from 87 s (1 face) to 12 min (14 faces) on 16 vCPUs (AMD EPYC), summing to 18 min.", "r²SCAN relaxation in a fixed cell, 6 runs (cell with vacuum): from 28 s (32 atoms, 16 k-points, 6 steps) to 2.1 min (64 atoms, 48 k-points, 5 steps) on 16 vCPUs (AMD EPYC), summing to 6.5 min.", "r²SCAN single point, 16 runs: from 16 s (8 atoms, 1,872 k-points) to 3.1 min (64 atoms, 108 k-points, cell with vacuum) on 16 vCPUs (AMD EPYC), summing to 16 min.", "r²SCAN single point, 3 runs: from 14 s (8 atoms, 315 k-points) to 20 s (16 atoms, 162 k-points) on 4 vCPUs (AMD EPYC), summing to 48 s.", "HSE06 single point with band energies (8 atoms, 144 k-points, bands at 7 k-points): 21 s on 16 vCPUs (AMD EPYC).", "HSE06 single point (8 atoms, 144 k-points): 40 s on 16 vCPUs (AMD EPYC).", "r²SCAN single point with band energies, 2 runs (8 atoms, bands at 1 k-point): 10 s (144 k-points) and 10 s (180 k-points) on 4 vCPUs (AMD EPYC).", "HSE06 single point, 2 runs (cell with vacuum): 1.7 min (32 atoms, 12 k-points) and 3.3 min (48 atoms, 14 k-points) on 16 vCPUs (AMD EPYC).", "Together these used 13 vCPU-hours.", "These runs were for 4 cuts of its faces together."]}}